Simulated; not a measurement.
{"formula": "Ti2AlN", "space_group": "P6_3/mmc", "property": "the elastic constants, and the bulk, shear and Young's moduli", "method": {"name": "small strains, starting from the crystal as relaxed in vdW-DF-cx", "program": "VASP 6.6.1", "run_in": "vdW-DF-cx", "as_run": ["VASP strained the relaxed crystal, in vdW-DF-cx."], "in_general": "The cell is strained slightly along each independent direction, its atoms are relaxed, and the elastic constants are read from the stresses, in the ground state's own method and magnetic order. The moduli are Hill's means for a dense polycrystal at 0 K. They say how a perfect crystal gives at first, and nothing of when it yields or breaks. Our DFT code, VASP or ABINIT gives the forces and stresses, and our own scripts fit the constants to them. Outside our DFT code they also relax the atoms, and they correct VASP's stress for its cutoff."}, "notes": ["VASP strained the relaxed crystal, in vdW-DF-cx."], "values": {"bulk_modulus_in_GPa": 164, "shear_modulus_in_GPa": 124, "Young's_modulus_in_GPa": 296}, "structure": {"cell": {"a": 2.969, "c": 13.567}, "sites": [["Ti", "4f", "1/3", "2/3", 0.5853], ["Al", "2c", "1/3", "2/3", 0.25], ["N", "2a", 0, 0, 0]], "relaxed_in": "vdW-DF-cx", "starting_structure": "a calculated one from the Materials Project"}, "notes_on_the_results": {"notes": ["Elastic constants in GPa (atoms relaxed under strains of about 2%, x along a and y in the plane of a and b): C₁₁ = 326, C₁₂ = 72.3, C₁₃ = 95.4, C₃₃ = 298, C₄₄ = 133.", "A polycrystal, by Hill's mean: bulk modulus 164 GPa, shear modulus 124 GPa, Young's modulus 296 GPa, Poisson's ratio 0.20."]}, "run_times": {"this_calculation": ["The learned potential PET-OMat, finite-difference Hessian to precondition DFT's relaxation, 4 runs (8 atoms): 10 to 14 s each on 4 vCPUs (AMD EPYC), summing to 48 s.", "VASP, vdW-DF-cx relaxation in a fixed cell for the elastic constants, 4 runs (8 atoms, 2,645 k-points, 3 steps): 7.1 to 26 min each on 16 vCPUs (AMD EPYC), summing to 65 min.", "Together these used 17 vCPU-hours."]}}